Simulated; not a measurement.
{"material": "amorphous BeTiO₃ on GaN", "family": "amorphous insulators on GaN and silicon carbide", "design": {"channel": "GaN", "host": "Ti", "guest": "Be", "share": 0.5, "nitrogen": 0}, "what": "one periodic stack of amorphous BeTiO₃ and GaN(0001), with two interfaces", "formula": "Be25Ga120Ti25H18N120O84", "method": "Quenched from the melt with the learned potential PET-MAD, and partly relaxed in r²SCAN with the channel's inner planes held. The barriers use this stack's line-up, HSE06 edges for the channel, and dielectric-dependent PBE0 edges for the vibrating glass. The channel is two mirrored halves, whose backs are capped with hydrogen and face each other across a gap.", "check_against_measurements": {"summary": "Barriers for holes were compared with 18 photoemission values from three groups, mostly of simple oxides on GaN. A change of insulator within one group's values was 0.63 eV off, against 1.03 eV for predicting no change, but among the metal oxides alone it was hardly better than predicting no change. Barriers for electrons failed the same check (1.6 eV off, no better than no change), and oxynitrides, the interface's own dipole and the other properties are unchecked.", "properties": {"barrier for holes": {"bar": "missed, with an error in a change of 0.63 eV, where 0.5 was allowed and predicting no change gives 1.03", "least_change_taken_as_resolved": "0.65 eV"}}, "failed": {"barrier for electrons": "an error in a change of 1.63 eV, against a bar of 0.50 and 1.60 for predicting no change"}}, "known_limit": "Against 12 measured cases on GaN and SiC, ten of this method's conduction edges were within about 0.8 eV, as often high as low. MgO's was about 3 eV too low, and that of an oxide of Al and Ti 1.5 eV too high. So a change in the barrier for electrons between insulators was no better than predicting none.", "caveats": ["By our own rule, a cell is partly crystallised if its cations' strongest Bragg peak is over half a perfect crystal's. Glassy ones have 0.15 to 0.4 of it, and some lie between.", "The hybrid's gaps of these glasses can miss those of real films by about 2 eV either way. Silica's is 9.9 eV against a measured 8.9 (Afanas'ev and Stesmans, 2000), and MgO's barriers on GaN are 2.3 eV for holes and 0.1 for electrons, against a measured 1.2 and 2.8 (Supardan and colleagues, 2019)."], "against_photoemission": "This very pair wasn't compared. In the check's TiO₂ on GaN, the insulator's conduction edge over the channel's valence edge is 0.53 eV above one group's measured value, and the barrier for holes is 0.34 eV above one group's measured value. This design may miss by another amount.", "quench_ps": 14.1, "partly_crystallised": false, "strongest_bragg_peak_of_the_cations": 0.179, "barriers_ev": {"electrons": 0.902, "holes": 1.148}, "r2scan_gap_at_one_k_point_ev": 2.372, "largest_force_left_ev_angstrom": 0.124, "structure_from_learned_potential": {"lattice_angstrom": [[9.567, 5.524, 0.0], [-9.567, 5.524, 0.0], [0.0, 0.0, 45.377]], "sites_fractional": [["Ga", 0.9924, 0.4967, 0.6173], ["Ga", 0.1652, 0.8214, 0.6213], ["Ga", 0.9967, 0.9954, 0.6149], ["Ga", 0.1568, 0.3258, 0.6194], ["Ga", 0.3335, 0.6615, 0.6194], ["Ga", 0.3315, 0.1685, 0.619], ["Ga", 0.4967, 0.4999, 0.613], ["Ga", 0.6625, 0.8258, 0.6169], ["Ga", 0.4959, 0.9932, 0.6213], ["Ga", 0.6609, 0.3331, 0.6175], ["Ga", 0.8304, 0.6642, 0.6155], ["Ga", 0.8234, 0.1585, 0.6171], ["N", 0.1651, 0.6596, 0.6043], ["N", 0.329, 0.9963, 0.6074], ["N", 0.1645, 0.1648, 0.6041], ["N", 0.3227, 0.49, 0.6035], ["N", 0.4983, 0.8316, 0.6044], ["N", 0.4951, 0.3294, 0.6026], ["N", 0.6663, 0.6662, 0.6012], ["N", 0.8281, 0.9953, 0.6027], ["N", 0.6571, 0.1629, 0.6049], ["N", 0.8283, 0.4964, 0.6026], ["N", 0.0035, 0.8291, 0.6045], ["N", 0.9913, 0.3277, 0.6049], ["Ga", 0.1669, 0.6662, 0.5615], ["Ga", 0.3329, 0.9993, 0.5627], ["Ga", 0.1675, 0.1676, 0.5611], ["Ga", 0.3308, 0.4988, 0.5608], ["Ga", 0.4997, 0.8335, 0.5615], ["Ga", 0.4996, 0.3321, 0.5603], ["Ga", 0.6672, 0.6675, 0.5594], ["Ga", 0.8322, 0.9993, 0.5603], ["Ga", 0.6646, 0.1657, 0.5615], ["Ga", 0.8326, 0.4992, 0.5603], ["Ga", 0.0015, 0.8324, 0.5611], ["Ga", 0.9992, 0.3327, 0.5614], ["N", 0.0, 0.5, 0.547], ["N", 0.1667, 0.8333, 0.547], ["N", 0.0, 0.0, 0.547], ["N", 0.1667, 0.3333, 0.547], ["N", 0.3333, 0.6667, 0.547], ["N", 0.3333, 0.1667, 0.547], ["N", 0.5, 0.5, 0.547], ["N", 0.6667, 0.8333, 0.547], ["N", 0.5, 0.0, 0.547], ["N", 0.6667, 0.3333, 0.547], ["N", 0.8333, 0.6667, 0.547], ["N", 0.8333, 0.1667, 0.547], ["Ga", 0.0, 0.5, 0.5039], ["Ga", 0.1667, 0.8333, 0.5039], ["Ga", 0.0, 0.0, 0.5039], ["Ga", 0.1667, 0.3333, 0.5039], ["Ga", 0.3333, 0.6667, 0.5039], ["Ga", 0.3333, 0.1667, 0.5039], ["Ga", 0.5, 0.5, 0.5039], ["Ga", 0.6667, 0.8333, 0.5039], ["Ga", 0.5, 0.0, 0.5039], ["Ga", 0.6667, 0.3333, 0.5039], ["Ga", 0.8333, 0.6667, 0.5039], ["Ga", 0.8333, 0.1667, 0.5039], ["N", 0.1667, 0.6667, 0.4897], ["N", 0.3333, 1.0, 0.4897], ["N", 0.1667, 0.1667, 0.4897], ["N", 0.3333, 0.5, 0.4897], ["N", 0.5, 0.8333, 0.4897], ["N", 0.5, 0.3333, 0.4897], ["N", 0.6667, 0.6667, 0.4897], ["N", 0.8333, 1.0, 0.4897], ["N", 0.6667, 0.1667, 0.4897], ["N", 0.8333, 0.5, 0.4897], ["N", 0.0, 0.8333, 0.4897], ["N", 1.0, 0.3333, 0.4897], ["Ga", 0.1667, 0.6667, 0.4466], ["Ga", 0.3333, 1.0, 0.4466], ["Ga", 0.1667, 0.1667, 0.4466], ["Ga", 0.3333, 0.5, 0.4466], ["Ga", 0.5, 0.8333, 0.4466], ["Ga", 0.5, 0.3333, 0.4466], ["Ga", 0.6667, 0.6667, 0.4466], ["Ga", 0.8333, 1.0, 0.4466], ["Ga", 0.6667, 0.1667, 0.4466], ["Ga", 0.8333, 0.5, 0.4466], ["Ga", 0.0, 0.8333, 0.4466], ["Ga", 1.0, 0.3333, 0.4466], ["N", 0.0, 0.5, 0.4325], ["N", 0.1667, 0.8333, 0.4325], ["N", 0.0, 0.0, 0.4325], ["N", 0.1667, 0.3333, 0.4325], ["N", 0.3333, 0.6667, 0.4325], ["N", 0.3333, 0.1667, 0.4325], ["N", 0.5, 0.5, 0.4325], ["N", 0.6667, 0.8333, 0.4325], ["N", 0.5, 0.0, 0.4325], ["N", 0.6667, 0.3333, 0.4325], ["N", 0.8333, 0.6667, 0.4325], ["N", 0.8333, 0.1667, 0.4325], ["Ga", 0.0, 0.5, 0.3894], ["Ga", 0.1667, 0.8333, 0.3894], ["Ga", 0.0, 0.0, 0.3894], ["Ga", 0.1667, 0.3333, 0.3894], ["Ga", 0.3333, 0.6667, 0.3894], ["Ga", 0.3333, 0.1667, 0.3894], ["Ga", 0.5, 0.5, 0.3894], ["Ga", 0.6667, 0.8333, 0.3894], ["Ga", 0.5, 0.0, 0.3894], ["Ga", 0.6667, 0.3333, 0.3894], ["Ga", 0.8333, 0.6667, 0.3894], ["Ga", 0.8333, 0.1667, 0.3894], ["N", 0.1667, 0.6667, 0.3753], ["N", 0.3333, 1.0, 0.3753], ["N", 0.1667, 0.1667, 0.3753], ["N", 0.3333, 0.5, 0.3753], ["N", 0.5, 0.8333, 0.3753], ["N", 0.5, 0.3333, 0.3753], ["N", 0.6667, 0.6667, 0.3753], ["N", 0.8333, 1.0, 0.3753], ["N", 0.6667, 0.1667, 0.3753], ["N", 0.8333, 0.5, 0.3753], ["N", 0.0, 0.8333, 0.3753], ["N", 1.0, 0.3333, 0.3753], ["H", 0.3333, 1.0, 0.3528], ["H", 0.1667, 0.1667, 0.3528], ["H", 0.3333, 0.5, 0.3528], ["H", 0.5, 0.8333, 0.3528], ["H", 0.6667, 0.6667, 0.3528], ["H", 0.6667, 0.1667, 0.3528], ["H", 0.8333, 0.5, 0.3528], ["H", 0.0, 0.8333, 0.3528], ["H", 1.0, 0.3333, 0.3528], ["Ga", 0.0085, 0.5059, 0.9977], ["Ga", 0.176, 0.8443, 0.998], ["Ga", 0.0038, 0.0036, 0.0003], ["Ga", 0.1731, 0.3449, 0.0029], ["Ga", 0.3438, 0.6765, 0.0008], ["Ga", 0.3472, 0.1714, 0.9999], ["Ga", 0.5053, 0.5014, 0.0033], ["Ga", 0.672, 0.8386, 0.0008], ["Ga", 0.5087, 0.0034, 0.9972], ["Ga", 0.6751, 0.3348, 0.9982], ["Ga", 0.8436, 0.6676, 0.0017], ["Ga", 0.8417, 0.1735, 0.0008], ["N", 0.1744, 0.6756, 0.0129], ["N", 0.343, 0.0028, 0.014], ["N", 0.1767, 0.1733, 0.0131], ["N", 0.3416, 0.5083, 0.0152], ["N", 0.5077, 0.8393, 0.0149], ["N", 0.5104, 0.3371, 0.0149], ["N", 0.6759, 0.6714, 0.0141], ["N", 0.8367, 0.0037, 0.0148], ["N", 0.6711, 0.1687, 0.0135], ["N", 0.8393, 0.4996, 0.0138], ["N", 0.0069, 0.8381, 0.0137], ["N", 0.0051, 0.3416, 0.0158], ["Ga", 0.1671, 0.6678, 0.0563], ["Ga", 0.3349, 0.9996, 0.0567], ["Ga", 0.1684, 0.1674, 0.0568], ["Ga", 0.3342, 0.5015, 0.0581], ["Ga", 0.501, 0.8348, 0.0573], ["Ga", 0.5017, 0.3329, 0.0575], ["Ga", 0.6684, 0.668, 0.0575], ["Ga", 0.8335, 0.0006, 0.0575], ["Ga", 0.6665, 0.1665, 0.0565], ["Ga", 0.8339, 0.4987, 0.0568], ["Ga", 0.0016, 0.8343, 0.0571], ["Ga", 0.9998, 0.3347, 0.0578], ["N", 0.0, 0.5, 0.0713], ["N", 0.1667, 0.8333, 0.0713], ["N", 0.0, 0.0, 0.0713], ["N", 0.1667, 0.3333, 0.0713], ["N", 0.3333, 0.6667, 0.0713], ["N", 0.3333, 0.1667, 0.0713], ["N", 0.5, 0.5, 0.0713], ["N", 0.6667, 0.8333, 0.0713], ["N", 0.5, 0.0, 0.0713], ["N", 0.6667, 0.3333, 0.0713], ["N", 0.8333, 0.6667, 0.0713], ["N", 0.8333, 0.1667, 0.0713], ["Ga", 0.0, 0.5, 0.1145], ["Ga", 0.1667, 0.8333, 0.1145], ["Ga", 0.0, 0.0, 0.1145], ["Ga", 0.1667, 0.3333, 0.1145], ["Ga", 0.3333, 0.6667, 0.1145], ["Ga", 0.3333, 0.1667, 0.1145], ["Ga", 0.5, 0.5, 0.1145], ["Ga", 0.6667, 0.8333, 0.1145], ["Ga", 0.5, 0.0, 0.1145], ["Ga", 0.6667, 0.3333, 0.1145], ["Ga", 0.8333, 0.6667, 0.1145], ["Ga", 0.8333, 0.1667, 0.1145], ["N", 0.1667, 0.6667, 0.1286], ["N", 0.3333, 1.0, 0.1286], ["N", 0.1667, 0.1667, 0.1286], ["N", 0.3333, 0.5, 0.1286], ["N", 0.5, 0.8333, 0.1286], ["N", 0.5, 0.3333, 0.1286], ["N", 0.6667, 0.6667, 0.1286], ["N", 0.8333, 1.0, 0.1286], ["N", 0.6667, 0.1667, 0.1286], ["N", 0.8333, 0.5, 0.1286], ["N", 0.0, 0.8333, 0.1286], ["N", 1.0, 0.3333, 0.1286], ["Ga", 0.1667, 0.6667, 0.1717], ["Ga", 0.3333, 1.0, 0.1717], ["Ga", 0.1667, 0.1667, 0.1717], ["Ga", 0.3333, 0.5, 0.1717], ["Ga", 0.5, 0.8333, 0.1717], ["Ga", 0.5, 0.3333, 0.1717], ["Ga", 0.6667, 0.6667, 0.1717], ["Ga", 0.8333, 1.0, 0.1717], ["Ga", 0.6667, 0.1667, 0.1717], ["Ga", 0.8333, 0.5, 0.1717], ["Ga", 0.0, 0.8333, 0.1717], ["Ga", 1.0, 0.3333, 0.1717], ["N", 0.0, 0.5, 0.1858], ["N", 0.1667, 0.8333, 0.1858], ["N", 0.0, 0.0, 0.1858], ["N", 0.1667, 0.3333, 0.1858], ["N", 0.3333, 0.6667, 0.1858], ["N", 0.3333, 0.1667, 0.1858], ["N", 0.5, 0.5, 0.1858], ["N", 0.6667, 0.8333, 0.1858], ["N", 0.5, 0.0, 0.1858], ["N", 0.6667, 0.3333, 0.1858], ["N", 0.8333, 0.6667, 0.1858], ["N", 0.8333, 0.1667, 0.1858], ["Ga", 0.0, 0.5, 0.2289], ["Ga", 0.1667, 0.8333, 0.2289], ["Ga", 0.0, 0.0, 0.2289], ["Ga", 0.1667, 0.3333, 0.2289], ["Ga", 0.3333, 0.6667, 0.2289], ["Ga", 0.3333, 0.1667, 0.2289], ["Ga", 0.5, 0.5, 0.2289], ["Ga", 0.6667, 0.8333, 0.2289], ["Ga", 0.5, 0.0, 0.2289], ["Ga", 0.6667, 0.3333, 0.2289], ["Ga", 0.8333, 0.6667, 0.2289], ["Ga", 0.8333, 0.1667, 0.2289], ["N", 0.1667, 0.6667, 0.243], ["N", 0.3333, 1.0, 0.243], ["N", 0.1667, 0.1667, 0.243], ["N", 0.3333, 0.5, 0.243], ["N", 0.5, 0.8333, 0.243], ["N", 0.5, 0.3333, 0.243], ["N", 0.6667, 0.6667, 0.243], ["N", 0.8333, 1.0, 0.243], ["N", 0.6667, 0.1667, 0.243], ["N", 0.8333, 0.5, 0.243], ["N", 0.0, 0.8333, 0.243], ["N", 1.0, 0.3333, 0.243], ["H", 0.3333, 1.0, 0.2655], ["H", 0.1667, 0.1667, 0.2655], ["H", 0.3333, 0.5, 0.2655], ["H", 0.5, 0.8333, 0.2655], ["H", 0.6667, 0.6667, 0.2655], ["H", 0.6667, 0.1667, 0.2655], ["H", 0.8333, 0.5, 0.2655], ["H", 0.0, 0.8333, 0.2655], ["H", 1.0, 0.3333, 0.2655], ["Ti", 0.8247, 0.1632, 0.8831], ["O", 0.747, 0.3857, 0.7126], ["O", 0.0261, 0.5515, 0.9583], ["O", 0.9764, 0.025, 0.9615], ["Ti", 0.2604, 0.8849, 0.7439], ["Be", 0.5177, 0.8286, 0.9463], ["Be", 0.5541, 0.0219, 0.9241], ["O", 0.8171, 0.6638, 0.6562], ["O", 0.3778, 0.0564, 0.85], ["Ti", 0.4774, 0.3786, 0.6778], ["O", 0.7595, 0.2618, 0.811], ["O", 0.8105, 0.6017, 0.7507], ["O", 0.9836, 0.0038, 0.6549], ["O", 0.6476, 0.0746, 0.7149], ["O", 0.6285, 0.3149, 0.7644], ["Ti", 0.4216, 0.575, 0.7762], ["O", 0.5817, 0.3664, 0.8163], ["Be", 0.6609, 0.4527, 0.8422], ["Ti", 0.8041, 0.5101, 0.6791], ["Be", 0.3094, 0.54, 0.6789], ["O", 0.4163, 0.0359, 0.9127], ["O", 0.5717, 0.5631, 0.7569], ["O", 0.4665, 0.2903, 0.7149], ["O", 0.6942, 0.6642, 0.9103], ["O", 0.6429, 0.7977, 0.9598], ["O", 0.8196, 0.5332, 0.8468], ["O", 0.0216, 0.4625, 0.807], ["O", 0.1866, 0.9132, 0.9594], ["O", 0.1886, 0.7852, 0.6613], ["Be", 0.2704, 0.0868, 0.8357], ["O", 0.3697, 0.4209, 0.797], ["O", 0.939, 0.6173, 0.9073], ["O", 0.6892, 0.8123, 0.6578], ["O", 0.1841, 0.8396, 0.8825], ["Ti", 0.188, 0.1938, 0.7818], ["O", 0.1668, 0.5261, 0.6932], ["O", 0.9171, 0.8868, 0.7427], ["O", 0.0498, 0.0217, 0.792], ["O", 0.842, 0.0801, 0.811], ["O", 0.0115, 0.2021, 0.9081], ["Be", 0.1035, 0.6696, 0.8898], ["O", 0.2354, 0.2191, 0.9452], ["O", 0.9672, 0.5081, 0.6576], ["O", 0.2834, 0.3063, 0.8703], ["O", 0.1894, 0.6929, 0.7367], ["Ti", 0.931, 0.3, 0.7877], ["O", 0.581, 0.982, 0.8023], ["O", 0.924, 0.803, 0.87], ["O", 0.8715, 0.2093, 0.9611], ["O", 0.6064, 0.4907, 0.8689], ["Ti", 0.8072, 0.2646, 0.7263], ["O", 0.1489, 0.3815, 0.9636], ["O", 0.9361, 0.279, 0.7026], ["O", 0.257, 0.272, 0.7431], ["Be", 0.9375, 0.6022, 0.9419], ["O", 0.3457, 0.2177, 0.6592], ["O", 0.513, 0.4909, 0.9625], ["O", 0.3668, 0.695, 0.9595], ["O", 0.6562, 0.365, 0.6578], ["O", 0.5399, 0.9755, 0.9585], ["Be", 0.0882, 0.6309, 0.6779], ["O", 0.8159, 0.9654, 0.6991], ["Ti", 0.6723, 0.6534, 0.948], ["Ti", 0.2768, 0.1353, 0.7192], ["O", 0.3521, 0.4381, 0.6945], ["Ti", 0.2308, 0.5485, 0.9373], ["Be", 0.6703, 0.6502, 0.6676], ["Be", 0.4742, 0.8385, 0.8167], ["O", 0.6871, 0.3185, 0.9565], ["Be", 0.8399, 0.9183, 0.6692], ["O", 0.1245, 0.0257, 0.8499], ["O", 0.4776, 0.959, 0.663], ["O", 0.8316, 0.7951, 0.7948], ["Be", 0.3034, 0.4082, 0.7269], ["Ti", 0.0461, 0.1956, 0.9463], ["O", 0.25, 0.0521, 0.7539], ["Ti", 0.8149, 0.635, 0.8822], ["Ti", 0.5613, 0.8043, 0.8719], ["O", 0.6401, 0.8347, 0.7559], ["O", 0.4284, 0.7044, 0.7992], ["O", 0.4356, 0.8362, 0.8505], ["Ti", 0.7519, 0.7471, 0.7603], ["O", 0.0729, 0.7918, 0.7648], ["O", 0.3419, 0.4761, 0.9212], ["O", 0.0887, 0.6108, 0.858], ["Be", 0.3243, 0.9039, 0.6768], ["Be", 0.6568, 0.306, 0.7979], ["O", 0.9801, 0.6265, 0.7038], ["O", 0.421, 0.1714, 0.9623], ["Ti", 0.2727, 0.0564, 0.935], ["Be", 0.7616, 0.2333, 0.9449], ["Be", 0.7084, 0.1002, 0.8228], ["O", 0.1925, 0.6227, 0.9087], ["O", 0.1078, 0.2901, 0.6602], ["Be", 0.0763, 0.141, 0.6727], ["O", 0.4792, 0.3454, 0.9183], ["Be", 0.3746, 0.3708, 0.9397], ["Be", 0.0582, 0.3692, 0.6825], ["O", 0.5353, 0.8706, 0.9094], ["O", 0.7088, 0.1523, 0.9155], ["Ti", 0.6593, 0.9901, 0.6824], ["O", 0.08, 0.2736, 0.7849], ["O", 0.3721, 0.6514, 0.657], ["O", 0.7649, 0.1097, 0.656], ["O", 0.7099, 0.8445, 0.846], ["Be", 0.213, 0.5773, 0.726], ["O", 0.2993, 0.5292, 0.7436], ["O", 0.5337, 0.5286, 0.6523], ["O", 0.661, 0.5489, 0.6974], ["Ti", 0.3699, 0.9375, 0.8755], ["Be", 0.5421, 0.2894, 0.9424], ["Ti", 0.8804, 0.9616, 0.8283], ["O", 0.293, 0.9669, 0.7057], ["Be", 0.9995, 0.8858, 0.7731], ["Ti", 0.9499, 0.4723, 0.8427], ["O", 0.0981, 0.0926, 0.704], ["Be", 0.4342, 0.3359, 0.8095], ["O", 0.4312, 0.9293, 0.7543], ["O", 0.3113, 0.1863, 0.8096], ["Ti", 0.6158, 0.981, 0.7623], ["Ti", 0.6338, 0.4359, 0.7388], ["Ti", 0.9834, 0.6131, 0.7443], ["O", 0.8348, 0.6497, 0.96], ["Ti", 0.1158, 0.1495, 0.8795], ["Be", 0.9445, 0.9894, 0.7175], ["O", 0.686, 0.0721, 0.8578], ["O", 0.9067, 0.3348, 0.8703], ["O", 0.9393, 0.0863, 0.8618], ["O", 0.466, 0.6217, 0.8737], ["O", 0.7887, 0.1543, 0.7599], ["O", 0.9403, 0.4232, 0.7529], ["Be", 0.0871, 0.907, 0.8759], ["O", 0.1366, 0.027, 0.9041], ["Ti", 0.4401, 0.4499, 0.8875]]}, "structure_after_r2scan": {"lattice_angstrom": [[9.567, 5.524, 0.0], [-9.567, 5.524, 0.0], [0.0, 0.0, 45.377]], "sites_fractional": [["Ga", 0.9932, 0.4959, 0.6178], ["Ga", 0.1633, 0.8224, 0.6215], ["Ga", 0.9952, 0.9981, 0.6161], ["Ga", 0.1542, 0.3281, 0.6196], ["Ga", 0.3323, 0.6619, 0.6194], ["Ga", 0.3299, 0.1708, 0.6192], ["Ga", 0.4953, 0.5, 0.613], ["Ga", 0.6622, 0.8269, 0.6171], ["Ga", 0.4933, 0.9939, 0.6216], ["Ga", 0.6613, 0.334, 0.6179], ["Ga", 0.8291, 0.6647, 0.6158], ["Ga", 0.8213, 0.1589, 0.617], ["N", 0.1638, 0.661, 0.6045], ["N", 0.3271, 0.9978, 0.6075], ["N", 0.1627, 0.1665, 0.6044], ["N", 0.3219, 0.491, 0.6034], ["N", 0.4974, 0.8327, 0.6048], ["N", 0.4953, 0.3305, 0.6029], ["N", 0.6653, 0.6665, 0.6012], ["N", 0.8269, 0.9959, 0.6028], ["N", 0.655, 0.1632, 0.6048], ["N", 0.8295, 0.4979, 0.6033], ["N", 0.0017, 0.8316, 0.6052], ["N", 0.989, 0.3272, 0.6043], ["Ga", 0.1666, 0.6662, 0.5617], ["Ga", 0.3326, 0.9996, 0.5627], ["Ga", 0.167, 0.1679, 0.5614], ["Ga", 0.3304, 0.4988, 0.5609], ["Ga", 0.4997, 0.8337, 0.5617], ["Ga", 0.4996, 0.3322, 0.5605], ["Ga", 0.6672, 0.6677, 0.5595], ["Ga", 0.8322, 0.9994, 0.5605], ["Ga", 0.6642, 0.1658, 0.5616], ["Ga", 0.833, 0.4994, 0.5607], ["Ga", 0.0014, 0.8332, 0.5615], ["Ga", 0.9989, 0.3327, 0.5612], ["N", 0.0, 0.5, 0.547], ["N", 0.1667, 0.8333, 0.547], ["N", 0.0, 0.0, 0.547], ["N", 0.1667, 0.3333, 0.547], ["N", 0.3333, 0.6667, 0.547], ["N", 0.3333, 0.1667, 0.547], ["N", 0.5, 0.5, 0.547], ["N", 0.6667, 0.8333, 0.547], ["N", 0.5, 0.0, 0.547], ["N", 0.6667, 0.3333, 0.547], ["N", 0.8333, 0.6667, 0.547], ["N", 0.8333, 0.1667, 0.547], ["Ga", 0.0, 0.5, 0.5039], ["Ga", 0.1667, 0.8333, 0.5039], ["Ga", 0.0, 0.0, 0.5039], ["Ga", 0.1667, 0.3333, 0.5039], ["Ga", 0.3333, 0.6667, 0.5039], ["Ga", 0.3333, 0.1667, 0.5039], ["Ga", 0.5, 0.5, 0.5039], ["Ga", 0.6667, 0.8333, 0.5039], ["Ga", 0.5, 0.0, 0.5039], ["Ga", 0.6667, 0.3333, 0.5039], ["Ga", 0.8333, 0.6667, 0.5039], ["Ga", 0.8333, 0.1667, 0.5039], ["N", 0.1667, 0.6667, 0.4897], ["N", 0.3333, 1.0, 0.4897], ["N", 0.1667, 0.1667, 0.4897], ["N", 0.3333, 0.5, 0.4897], ["N", 0.5, 0.8333, 0.4897], ["N", 0.5, 0.3333, 0.4897], ["N", 0.6667, 0.6667, 0.4897], ["N", 0.8333, 1.0, 0.4897], ["N", 0.6667, 0.1667, 0.4897], ["N", 0.8333, 0.5, 0.4897], ["N", 0.0, 0.8333, 0.4897], ["N", 1.0, 0.3333, 0.4897], ["Ga", 0.1667, 0.6667, 0.4466], ["Ga", 0.3333, 1.0, 0.4466], ["Ga", 0.1667, 0.1667, 0.4466], ["Ga", 0.3333, 0.5, 0.4466], ["Ga", 0.5, 0.8333, 0.4466], ["Ga", 0.5, 0.3333, 0.4466], ["Ga", 0.6667, 0.6667, 0.4466], ["Ga", 0.8333, 1.0, 0.4466], ["Ga", 0.6667, 0.1667, 0.4466], ["Ga", 0.8333, 0.5, 0.4466], ["Ga", 0.0, 0.8333, 0.4466], ["Ga", 1.0, 0.3333, 0.4466], ["N", 0.0, 0.5, 0.4325], ["N", 0.1667, 0.8333, 0.4325], ["N", 0.0, 0.0, 0.4325], ["N", 0.1667, 0.3333, 0.4325], ["N", 0.3333, 0.6667, 0.4325], ["N", 0.3333, 0.1667, 0.4325], ["N", 0.5, 0.5, 0.4325], ["N", 0.6667, 0.8333, 0.4325], ["N", 0.5, 0.0, 0.4325], ["N", 0.6667, 0.3333, 0.4325], ["N", 0.8333, 0.6667, 0.4325], ["N", 0.8333, 0.1667, 0.4325], ["Ga", 0.0, 0.5, 0.3894], ["Ga", 0.1667, 0.8333, 0.3894], ["Ga", 0.0, 0.0, 0.3894], ["Ga", 0.1667, 0.3333, 0.3894], ["Ga", 0.3333, 0.6667, 0.3894], ["Ga", 0.3333, 0.1667, 0.3894], ["Ga", 0.5, 0.5, 0.3894], ["Ga", 0.6667, 0.8333, 0.3894], ["Ga", 0.5, 0.0, 0.3894], ["Ga", 0.6667, 0.3333, 0.3894], ["Ga", 0.8333, 0.6667, 0.3894], ["Ga", 0.8333, 0.1667, 0.3894], ["N", 0.1667, 0.6667, 0.3753], ["N", 0.3333, 1.0, 0.3753], ["N", 0.1667, 0.1667, 0.3753], ["N", 0.3333, 0.5, 0.3753], ["N", 0.5, 0.8333, 0.3753], ["N", 0.5, 0.3333, 0.3753], ["N", 0.6667, 0.6667, 0.3753], ["N", 0.8333, 1.0, 0.3753], ["N", 0.6667, 0.1667, 0.3753], ["N", 0.8333, 0.5, 0.3753], ["N", 0.0, 0.8333, 0.3753], ["N", 1.0, 0.3333, 0.3753], ["H", 0.3333, 1.0, 0.3528], ["H", 0.1667, 0.1667, 0.3528], ["H", 0.3333, 0.5, 0.3528], ["H", 0.5, 0.8333, 0.3528], ["H", 0.6667, 0.6667, 0.3528], ["H", 0.6667, 0.1667, 0.3528], ["H", 0.8333, 0.5, 0.3528], ["H", 0.0, 0.8333, 0.3528], ["H", 1.0, 0.3333, 0.3528], ["Ga", 0.0078, 0.5048, 0.9979], ["Ga", 0.1746, 0.8437, 0.9984], ["Ga", 0.0021, 0.0024, 0.0004], ["Ga", 0.1717, 0.3433, 0.0028], ["Ga", 0.342, 0.675, 0.0008], ["Ga", 0.3455, 0.1702, 1.0], ["Ga", 0.5036, 0.5003, 0.0031], ["Ga", 0.6707, 0.8377, 0.001], ["Ga", 0.5068, 0.0019, 0.9975], ["Ga", 0.6736, 0.3337, 0.9985], ["Ga", 0.8427, 0.6663, 0.0018], ["Ga", 0.8402, 0.1728, 0.001], ["N", 0.1735, 0.6749, 0.013], ["N", 0.3417, 0.0023, 0.0141], ["N", 0.1751, 0.1721, 0.0131], ["N", 0.3401, 0.5071, 0.0151], ["N", 0.5061, 0.8377, 0.015], ["N", 0.5091, 0.3363, 0.0148], ["N", 0.6747, 0.6701, 0.0141], ["N", 0.8355, 0.0031, 0.0149], ["N", 0.6698, 0.1677, 0.0136], ["N", 0.8386, 0.4985, 0.014], ["N", 0.0056, 0.8372, 0.0138], ["N", 0.0042, 0.3406, 0.0159], ["Ga", 0.167, 0.6678, 0.0564], ["Ga", 0.3348, 0.9996, 0.0568], ["Ga", 0.1681, 0.1672, 0.0568], ["Ga", 0.3339, 0.5013, 0.058], ["Ga", 0.5006, 0.8346, 0.0573], ["Ga", 0.5015, 0.3328, 0.0574], ["Ga", 0.6682, 0.6677, 0.0574], ["Ga", 0.8332, 0.0006, 0.0574], ["Ga", 0.6662, 0.1663, 0.0566], ["Ga", 0.8338, 0.4985, 0.0569], ["Ga", 0.0014, 0.8341, 0.0571], ["Ga", 0.9997, 0.3347, 0.0578], ["N", 0.0, 0.5, 0.0713], ["N", 0.1667, 0.8333, 0.0713], ["N", 0.0, 0.0, 0.0713], ["N", 0.1667, 0.3333, 0.0713], ["N", 0.3333, 0.6667, 0.0713], ["N", 0.3333, 0.1667, 0.0713], ["N", 0.5, 0.5, 0.0713], ["N", 0.6667, 0.8333, 0.0713], ["N", 0.5, 0.0, 0.0713], ["N", 0.6667, 0.3333, 0.0713], ["N", 0.8333, 0.6667, 0.0713], ["N", 0.8333, 0.1667, 0.0713], ["Ga", 0.0, 0.5, 0.1145], ["Ga", 0.1667, 0.8333, 0.1145], ["Ga", 0.0, 0.0, 0.1145], ["Ga", 0.1667, 0.3333, 0.1145], ["Ga", 0.3333, 0.6667, 0.1145], ["Ga", 0.3333, 0.1667, 0.1145], ["Ga", 0.5, 0.5, 0.1145], ["Ga", 0.6667, 0.8333, 0.1145], ["Ga", 0.5, 0.0, 0.1145], ["Ga", 0.6667, 0.3333, 0.1145], ["Ga", 0.8333, 0.6667, 0.1145], ["Ga", 0.8333, 0.1667, 0.1145], ["N", 0.1667, 0.6667, 0.1286], ["N", 0.3333, 1.0, 0.1286], ["N", 0.1667, 0.1667, 0.1286], ["N", 0.3333, 0.5, 0.1286], ["N", 0.5, 0.8333, 0.1286], ["N", 0.5, 0.3333, 0.1286], ["N", 0.6667, 0.6667, 0.1286], ["N", 0.8333, 1.0, 0.1286], ["N", 0.6667, 0.1667, 0.1286], ["N", 0.8333, 0.5, 0.1286], ["N", 0.0, 0.8333, 0.1286], ["N", 1.0, 0.3333, 0.1286], ["Ga", 0.1667, 0.6667, 0.1717], ["Ga", 0.3333, 1.0, 0.1717], ["Ga", 0.1667, 0.1667, 0.1717], ["Ga", 0.3333, 0.5, 0.1717], ["Ga", 0.5, 0.8333, 0.1717], ["Ga", 0.5, 0.3333, 0.1717], ["Ga", 0.6667, 0.6667, 0.1717], ["Ga", 0.8333, 1.0, 0.1717], ["Ga", 0.6667, 0.1667, 0.1717], ["Ga", 0.8333, 0.5, 0.1717], ["Ga", 0.0, 0.8333, 0.1717], ["Ga", 1.0, 0.3333, 0.1717], ["N", 0.0, 0.5, 0.1858], ["N", 0.1667, 0.8333, 0.1858], ["N", 0.0, 0.0, 0.1858], ["N", 0.1667, 0.3333, 0.1858], ["N", 0.3333, 0.6667, 0.1858], ["N", 0.3333, 0.1667, 0.1858], ["N", 0.5, 0.5, 0.1858], ["N", 0.6667, 0.8333, 0.1858], ["N", 0.5, 0.0, 0.1858], ["N", 0.6667, 0.3333, 0.1858], ["N", 0.8333, 0.6667, 0.1858], ["N", 0.8333, 0.1667, 0.1858], ["Ga", 0.0, 0.5, 0.2289], ["Ga", 0.1667, 0.8333, 0.2289], ["Ga", 0.0, 0.0, 0.2289], ["Ga", 0.1667, 0.3333, 0.2289], ["Ga", 0.3333, 0.6667, 0.2289], ["Ga", 0.3333, 0.1667, 0.2289], ["Ga", 0.5, 0.5, 0.2289], ["Ga", 0.6667, 0.8333, 0.2289], ["Ga", 0.5, 0.0, 0.2289], ["Ga", 0.6667, 0.3333, 0.2289], ["Ga", 0.8333, 0.6667, 0.2289], ["Ga", 0.8333, 0.1667, 0.2289], ["N", 0.1667, 0.6667, 0.243], ["N", 0.3333, 1.0, 0.243], ["N", 0.1667, 0.1667, 0.243], ["N", 0.3333, 0.5, 0.243], ["N", 0.5, 0.8333, 0.243], ["N", 0.5, 0.3333, 0.243], ["N", 0.6667, 0.6667, 0.243], ["N", 0.8333, 1.0, 0.243], ["N", 0.6667, 0.1667, 0.243], ["N", 0.8333, 0.5, 0.243], ["N", 0.0, 0.8333, 0.243], ["N", 1.0, 0.3333, 0.243], ["H", 0.3333, 1.0, 0.2655], ["H", 0.1667, 0.1667, 0.2655], ["H", 0.3333, 0.5, 0.2655], ["H", 0.5, 0.8333, 0.2655], ["H", 0.6667, 0.6667, 0.2655], ["H", 0.6667, 0.1667, 0.2655], ["H", 0.8333, 0.5, 0.2655], ["H", 0.0, 0.8333, 0.2655], ["H", 1.0, 0.3333, 0.2655], ["Ti", 0.8189, 0.1607, 0.8839], ["O", 0.7344, 0.3905, 0.7147], ["O", 0.0263, 0.5498, 0.9585], ["O", 0.9725, 0.0207, 0.9616], ["Ti", 0.2419, 0.8857, 0.7449], ["Be", 0.5153, 0.8255, 0.9466], ["Be", 0.5489, 0.0175, 0.9245], ["O", 0.8139, 0.6619, 0.6564], ["O", 0.3702, 0.0478, 0.8508], ["Ti", 0.4637, 0.3843, 0.6786], ["O", 0.7459, 0.2624, 0.8122], ["O", 0.7938, 0.6063, 0.7501], ["O", 0.9767, 0.0178, 0.6557], ["O", 0.6386, 0.0903, 0.7142], ["O", 0.6115, 0.3193, 0.7665], ["Ti", 0.3987, 0.5576, 0.7784], ["O", 0.5643, 0.3601, 0.8188], ["Be", 0.6522, 0.4473, 0.8437], ["Ti", 0.7916, 0.5109, 0.6807], ["Be", 0.2949, 0.5413, 0.6798], ["O", 0.411, 0.0295, 0.913], ["O", 0.5518, 0.5619, 0.758], ["O", 0.4578, 0.2913, 0.7144], ["O", 0.6917, 0.6638, 0.9109], ["O", 0.6405, 0.7958, 0.9602], ["O", 0.812, 0.5274, 0.8467], ["O", 0.0224, 0.4339, 0.8111], ["O", 0.183, 0.911, 0.9598], ["O", 0.1807, 0.7871, 0.6619], ["Be", 0.2611, 0.0746, 0.8362], ["O", 0.3421, 0.3997, 0.799], ["O", 0.934, 0.6118, 0.9079], ["O", 0.6886, 0.8124, 0.6579], ["O", 0.1747, 0.8339, 0.8836], ["Ti", 0.1802, 0.1848, 0.7813], ["O", 0.1627, 0.54, 0.6948], ["O", 0.9046, 0.8943, 0.7434], ["O", 0.033, 0.015, 0.795], ["O", 0.8391, 0.0934, 0.8113], ["O", 0.008, 0.1974, 0.9081], ["Be", 0.095, 0.6643, 0.8902], ["O", 0.2316, 0.2157, 0.9461], ["O", 0.9771, 0.4922, 0.6588], ["O", 0.2792, 0.3011, 0.8703], ["O", 0.175, 0.6956, 0.7385], ["Ti", 0.9199, 0.2832, 0.7892], ["O", 0.574, 0.9785, 0.8033], ["O", 0.9161, 0.7989, 0.8714], ["O", 0.8683, 0.2069, 0.9613], ["O", 0.6039, 0.4866, 0.871], ["Ti", 0.8013, 0.2746, 0.7273], ["O", 0.1458, 0.3781, 0.9636], ["O", 0.9281, 0.2953, 0.7025], ["O", 0.2632, 0.2803, 0.7441], ["Be", 0.9351, 0.5986, 0.9422], ["O", 0.3399, 0.2246, 0.6591], ["O", 0.5102, 0.49, 0.9624], ["O", 0.3637, 0.6908, 0.9595], ["O", 0.6605, 0.3655, 0.6581], ["O", 0.5349, 0.9712, 0.9588], ["Be", 0.0866, 0.6323, 0.6789], ["O", 0.8052, 0.9737, 0.6998], ["Ti", 0.6714, 0.6524, 0.9484], ["Ti", 0.2638, 0.1398, 0.719], ["O", 0.3421, 0.4428, 0.6956], ["Ti", 0.2248, 0.5458, 0.9375], ["Be", 0.6678, 0.6539, 0.667], ["Be", 0.4728, 0.834, 0.8178], ["O", 0.6837, 0.3165, 0.9566], ["Be", 0.832, 0.9297, 0.6696], ["O", 0.1182, 0.0187, 0.8512], ["O", 0.4688, 0.962, 0.6636], ["O", 0.81, 0.795, 0.7941], ["Be", 0.2906, 0.4114, 0.7278], ["Ti", 0.0409, 0.1915, 0.9466], ["O", 0.2218, 0.0498, 0.7538], ["Ti", 0.8096, 0.629, 0.8826], ["Ti", 0.558, 0.8001, 0.8726], ["O", 0.6277, 0.8438, 0.7537], ["O", 0.4294, 0.6987, 0.8005], ["O", 0.4313, 0.8312, 0.8514], ["Ti", 0.7334, 0.7515, 0.7595], ["O", 0.053, 0.7905, 0.7655], ["O", 0.335, 0.4707, 0.9214], ["O", 0.0806, 0.6068, 0.8581], ["Be", 0.3148, 0.9076, 0.6774], ["Be", 0.643, 0.3056, 0.7996], ["O", 0.9695, 0.6244, 0.7031], ["O", 0.4178, 0.1682, 0.9625], ["Ti", 0.2682, 0.0535, 0.9353], ["Be", 0.7574, 0.2304, 0.9453], ["Be", 0.6984, 0.1039, 0.8236], ["O", 0.19, 0.6229, 0.9088], ["O", 0.0996, 0.3051, 0.6601], ["Be", 0.0638, 0.1574, 0.6736], ["O", 0.472, 0.3394, 0.9188], ["Be", 0.3697, 0.3673, 0.9401], ["Be", 0.034, 0.3936, 0.6784], ["O", 0.5333, 0.8662, 0.9099], ["O", 0.7028, 0.1473, 0.9164], ["Ti", 0.6507, 0.0002, 0.6833], ["O", 0.0622, 0.2553, 0.7787], ["O", 0.3626, 0.6493, 0.6572], ["O", 0.7585, 0.1104, 0.6556], ["O", 0.7048, 0.8475, 0.8458], ["Be", 0.2003, 0.5807, 0.7278], ["O", 0.2808, 0.5261, 0.7454], ["O", 0.5302, 0.5306, 0.6522], ["O", 0.6518, 0.5512, 0.6973], ["Ti", 0.3609, 0.9291, 0.8763], ["Be", 0.538, 0.2859, 0.9427], ["Ti", 0.8759, 0.968, 0.8278], ["O", 0.2804, 0.9692, 0.7065], ["Be", 0.9795, 0.884, 0.7739], ["Ti", 0.942, 0.4637, 0.8436], ["O", 0.0872, 0.1059, 0.7049], ["Be", 0.4154, 0.3221, 0.8116], ["O", 0.4139, 0.9365, 0.7562], ["O", 0.2995, 0.1695, 0.8095], ["Ti", 0.6001, 0.9851, 0.763], ["Ti", 0.6176, 0.4361, 0.7401], ["Ti", 0.9665, 0.6133, 0.7446], ["O", 0.833, 0.6467, 0.9602], ["Ti", 0.1115, 0.1457, 0.8796], ["Be", 0.9331, 0.9983, 0.7185], ["O", 0.6817, 0.0747, 0.8584], ["O", 0.9002, 0.3361, 0.8736], ["O", 0.9358, 0.0878, 0.8613], ["O", 0.4634, 0.6174, 0.8739], ["O", 0.7717, 0.1556, 0.7603], ["O", 0.9279, 0.4304, 0.7555], ["Be", 0.079, 0.9021, 0.8773], ["O", 0.1308, 0.0244, 0.905], ["Ti", 0.4338, 0.445, 0.8883]]}, "definitions": "The barrier for holes is the channel's valence edge less the insulator's, and that for electrons is the insulator's conduction edge less the channel's. By our own rule, the glass's valence edge passes over one filled level for every 20 anions, which in oxides usually puts it 0.2 to 0.7 eV under the highest, and with nitrogen can put it further. Its conduction edge passes over up to as many empty levels that are spread over fewer than ten atoms.", "run_times": ["r²SCAN and HSE06 on the channel's crystal (4 atoms): 11 s on 16 vCPUs (Intel Xeon).", "melt, quench and vibrations of the glass with PET-MAD, 6 runs (120 atoms): 2,001 to 2,997 s each on 4 vCPUs (AMD EPYC, Intel Xeon).", "r²SCAN relaxation of the glass in the DFT code, 6 runs (120 atoms): 255 to 1,014 s each on 16 vCPUs (AMD EPYC, Intel Xeon).", "levels of the glass in the DFT code, once with HSE06 and twice with dielectric-dependent PBE0, 6 runs (120 atoms): 254 to 688 s each on 16 vCPUs (AMD EPYC, Intel Xeon).", "melt and quench of the insulator on the channel with PET-MAD, 10 runs (302 atoms): 736 to 1,907 s each on 16 vCPUs (AMD EPYC, Intel Xeon).", "r²SCAN relaxation of the stack in the DFT code, 10 runs (392 atoms): 367 to 690 s each on 16 vCPUs (AMD EPYC, Intel Xeon)."]}